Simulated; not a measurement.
{"formula": "SmYGeBr2", "space_group": "P3m1", "property": "relaxed structure and formation energy", "method": {"name": "r²SCAN+rVV10", "program": "our DFT code", "known_error": "On layered crystals in our tests, it missed measured formation enthalpies by 0.08 eV per atom and volumes by 1.9% on average. Its competing phases and elements may have used any of our builds. Put on one zero, their energies agreed within 0.13 meV per atom in nine of ten, but about one magnetic run in fifty ended in another state."}, "notes": ["The hull is built from a list of measured and predicted phases of these elements, in the same method. Most of those were relaxed by a learned potential and then loosely by DFT, which in a few left the potential's cell as it was.", "A label such as Br1 counts that element's sites, in the structure's order.", "Our list of phases has no other structure of this formula, so none was compared.", "Sm is calculated as trivalent, with its 4f electrons held in the core, so their moment and levels are left out. Its PAW file is pslibrary's, regenerated with an added f projector that was set by agreement with VASP."], "caution": "Some of these results are doubtful; see the notes after them.", "values": {"formation_energy_eV_per_atom": -1.694, "energy_above_hull_meV_per_atom": 2, "band_gap_eV": 0.26, "gap_is_direct": false, "least_direct_gap_eV": 0.63, "density_g_per_cm3": 5.31, "volume_Å3_per_atom": 29.5, "magnetic_order_without_4f_moments": "none", "dimensions_of_bonding": 2, "is_polar": true, "nearest_neighbours_Å": {"Y–Ge": 2.88, "Sm–Ge": 2.91, "Y–Br": 2.96, "Sm–Br": 3.0}, "neighbours": {"Sm": "3 Ge at 2.91 Å and 3 Br at 3.00 Å", "Y": "3 Ge at 2.88 Å and 3 Br at 2.96 Å", "Ge": "3 Y at 2.88 Å and 3 Sm at 2.91 Å", "Br1": "3 Y at 2.96 Å", "Br2": "3 Sm at 3.00 Å"}, "lowest_mixture_of_other_formulas": [{"formula": "Sm2GeBr2", "space_group": "P-3m1", "share_of_atoms": 0.5, "formation_energy_eV_per_atom": -1.696, "structure_is_by_analogy": true}, {"formula": "Y2GeBr2", "space_group": "R-3m", "share_of_atoms": 0.5, "formation_energy_eV_per_atom": -1.698, "structure_is_by_analogy": true}], "energy_above_that_mixture_meV_per_atom": 2}, "structure": {"cell": {"a": 4.162, "c": 9.83}, "sites": [["Sm", "1a", 0, 0, 0], ["Y", "1b", "1/3", "2/3", 0.3278], ["Ge", "1c", "2/3", "1/3", 0.1667], ["Br", "1a", 0, 0, 0.5029], ["Br", "1b", "1/3", "2/3", 0.8178]], "relaxed_in": "r²SCAN+rVV10", "before_relaxation": {"source": "a calculated one from the Open Quantum Materials Database", "space_group": "P3m1", "cell": {"a": 4.193, "c": 10.16}, "sites": [["Sm", "1a", 0, 0, 0], ["Y", "1b", "1/3", "2/3", 0.3202], ["Ge", "1c", "2/3", "1/3", 0.163], ["Br", "1a", 0, 0, 0.4905], ["Br", "1b", "1/3", "2/3", 0.8232]]}}, "notes_on_the_results": {"notes": ["DFT reaches this structure both by itself and after a learned potential has taken the relaxation's first steps. No distortion of lower symmetry was looked for, except any that an order of spins or orbitals brings, so the crystal may be unstable against one.", "With a gap as narrow as this crystal's, r²SCAN+rVV10 can put the wrong valley lowest, as it does in Ge.", "Through its 3 Br, Sm shares corners with 6 Sm (Sm–Br–Sm 88°). Through its 3 Br, Y shares corners with 6 Y (Y–Br–Y 90°). That count leaves out Ge.", "The strongest bonds, judged by their lengths, form layers, and the shortest contact between those is Br–Br at 3.92 Å.", "The formation energy is relative to rhombohedral Sm, hcp Y (ferromagnetic in r²SCAN+rVV10, unlike the real metal; the moments lower that metal by about 40 meV per Y atom), diamond Ge and solid Br₂.", "Holding 4f in the core leaves false steps in formation energy from one lanthanide to the next. The energy above the hull mostly cancels these steps. A frozen 4f shell overstates the lanthanides' contraction. In our r²SCAN tests against measured cells, insulators' volumes were typically 2% too large with Pr or Nd and 1 to 2% too small with Dy to Tm, against 0.5% too large with Y, La or Lu. Sm's empty 4f level may really lie below the conduction band, and narrow the gap. Sm is really divalent in salts such as its diiodide, but is held trivalent here. So this crystal may really lie above a mixture that holds Sm²⁺.", "No moments survive from a start with parallel spins.", "The band gap is indirect, from Γ to M. The least direct gap lies at M.", "In r²SCAN+rVV10, a gap as narrow as this crystal's is often half the real one, or less."]}, "run_times": {"relaxation_and_ground_state": ["The learned potential PET-OMat, first guess at the structure, which DFT may not use (5 atoms): 8 s on 4 vCPUs (Intel Xeon).", "Our DFT code, r²SCAN+rVV10 single point, 6 runs (5 atoms): from 6 s (72 k-points, light settings) to 29 s (400 k-points) on 4 vCPUs (Intel Xeon), summing to 79 s.", "Our DFT code, r²SCAN+rVV10 relaxation, 5 runs (5 atoms): from 10 s (144 k-points, 2 steps) to 20 s (144 k-points, 7 steps) on 4 vCPUs (Intel Xeon), summing to 73 s.", "Our DFT code, r²SCAN+rVV10 single point with band energies, 2 runs (5 atoms, 243 k-points): 13 s (bands at 26 k-points) and 17 s (bands at 111 k-points) on 4 vCPUs (Intel Xeon).", "Together these used 13 vCPU-minutes."]}}